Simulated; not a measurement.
{"property": "core-level binding energies and their shifts (XPS)", "surface": "bare Cu(111)", "species": "SiF3 (silicon trifluoride), adsorbed whole. Its Si is bonded to 1 Cu of the surface.", "structure_from": "r²SCAN+rVV10 in our DFT code relaxed it, after a search with a learned potential. It's the lowest structure found in which the adsorbate stays whole, and its reactions, which may lead lower, weren't searched for. In that functional it lies at -2.50 eV from the clean slab and the free adsorbate.", "series": ["Core levels after adsorption of SiFx on bare Cu(111), changing the number of F", "Core levels after adsorption of SiF3 on the metals, nitrides and oxides that meet in selective deposition, changing the surface"], "slab": "The slab was cut from the bulk crystal, with 4 atomic layers. The lowest 2 are held at the bulk's places. Here its cell has 64 Cu, Si and 3 F in all, on 0.88 nm², which makes 1.14 of the added species per nm².", "definition": "A binding energy is the energy that takes one electron out of that atom's core shell, with the other electrons relaxed and the nuclei held, as in the main line of an X-ray photoelectron spectrum (XPS). It counts from the Fermi level. For a shift from a gas, the clean face's work function is added. A shift is this line less the other, so that a positive one is a higher binding energy. Its initial-state part is the change in the depth of the shell's Kohn–Sham level without a hole, and its final-state part is the rest, which is negative where the hole is better screened. Satellites, multiplets and vibrations are left out.", "method": "Plane-wave PAW DFT in VASP 6.6.1, in r²SCAN, RPBE and PBEsol, all on that one structure, with a cutoff of 450 eV, real-space projectors, Gaussian smearing of 0.15 eV, a shifted 4×4 mesh, and the Coulomb kernel cut off across the vacuum. The PAW files are Cu, Si_GW and F. Each energy is the difference of two self-consistent total energies, with and without the hole (ΔSCF). The hole is spherical and has no spin, and the rest of the core is frozen. The runs have no spin. The electron goes to the Fermi level. Our own classical correction, for a charge and its mirror image with the calculated dipole, takes out the repulsion of the hole's periodic images. Charges are Bader's, from critic2, and count the hole's own. They're only a rough guide to a shift, since a hole makes its atom's basin swell, and the border between two atoms of one element moves easily. So a species' gain of Bader electrons overstates what the hole draws from the slab, most of all where its atom is bonded to the surface. A bond here is a distance within about 0.4 Å of the sum of two covalent radii.", "scale": "The calculation gives only differences, so each functional is made to match one measured line of each element, which no shift depends on: Si 2p3/2 at 107.1 eV in SiH4 gas (our estimate from the 107.3 eV that Ozaki et al., 2016 give for Si 2p, which we take for the doublet's centre); F 1s at 694.31 eV in HF gas (as given by Beach, 1985); Cu 2p3/2 at 932.7 eV from the Fermi level in copper (as given by the X-Ray Data Booklet).", "known_errors": "Our lab check was on faces of metals, clean and with atoms or small molecules. r²SCAN missed 19 measured shifts of the substrate's own top atoms by 0.07 eV on average, or 20% of their mean size (RPBE by 0.06 eV and PBEsol by 0.06 eV), and by 0.1 at most, and had the right sign in 15 of the 15 of 0.2 eV or more. It missed 34 binding energies by 0.20 eV on average, or 0.05% (RPBE by 0.26 eV and PBEsol by 0.27 eV), and by 0.7 at most. In a change of those from one species or surface to another it missed by 0.29 eV, or 23% of the changes' mean size. That met our own marks. It had no case like this one, with such a species on this sort of substrate, so these values' errors may be larger. On the molecules by which we chose the PAW files, r²SCAN's shifts differed on average from those of all-electron PySCF, whose whole core relaxes, by 0.18 eV for Si (7%; 6 molecules; 0.11 eV in the final-state part alone), 0.03 eV for F (3%; 8 molecules; 0.01 eV in the final-state part alone) and 0.09 eV for Cu (16%; 3 molecules; 0.10 eV in the final-state part alone). In tests on Al, Cu or Ru, a line moved by 0.02 eV on average and 0.07 at most with the holes twice as far apart, at the same coverage (6 holes, in PBEsol); by 0.01 eV on average and 0.02 at most with a finer k-mesh (6 holes, in PBEsol); by 0.04 eV on average and 0.14 at most with a cutoff of 600 eV and exact projectors (6 holes, in r²SCAN). At the top of a tall species the holes' distance moved one by 0.11 eV. No thicker slab of a metal was tested. No shift of a surface species from a free molecule was checked against measurements, and such a one also has the error of the face's vacuum level. The lines are for this coverage, and include the field of the species in the other cells. In three PBEsol tests outside metals, a quarter of the coverage moved a line by 0.14 to 0.37 eV, or 14 to 27% of the species' change to the vacuum level. A line also depends on its structure: bonds 0.02 Å shorter moved one molecule's Hf 4f by 0.22 eV.", "substrate": {"about": "Its own lines are of a hole in a supercell of 64 atoms of the bulk crystal, at the slab's calculated lattice. The scales' crystals have lattices of their own, so even a pure metal's line can differ a little from the one that sets its scale.", "binding_energy_eV": {"Cu 2p3/2": {"r²SCAN": 932.8, "RPBE": 932.81, "PBEsol": 932.81}}, "clean_face's_work_function_eV": {"r²SCAN": 4.85, "RPBE": 4.61, "PBEsol": 4.92}, "work_function_with_the_species_in_r²SCAN_eV": 5.57}, "lines": [{"line": "Si 2p3/2", "atom": "Si1", "which_is": "Si in SiF3, bonded to 3 F, and to Cu of the surface", "atoms_like_it_with_itself": 1, "bond_lengths_ang": {"F": [1.59, 1.6, 1.6], "surface Cu": [2.26]}, "height_over_the_clean_face's_outermost_heavy_atom_ang": 2.2, "binding_energy_eV": {"r²SCAN": 101.73, "RPBE": 101.67, "PBEsol": 101.62}, "shifts": [{"from": "free SiH4's Si bonded to 4 H", "eV": {"r²SCAN": -0.52, "RPBE": -0.83, "PBEsol": -0.56}, "initial-state_part_in_r²SCAN_eV": 2.2, "final-state_part_in_r²SCAN_eV": -2.72}], "in_r²SCAN": {"bader_charge_without_and_with_the_hole_e": [2.44, 2.27], "species'_gain_of_bader_electrons_with_the_hole": 0.91, "correction_for_the_hole's_images_already_included_eV": -0.04}}, {"line": "F 1s", "atom": "F2", "which_is": "F in SiF3, bonded to Si", "atoms_like_it_with_itself": 3, "bond_lengths_ang": {"Si": [1.6]}, "height_over_the_clean_face's_outermost_heavy_atom_ang": 2.8, "binding_energy_eV": {"r²SCAN": 685.54, "RPBE": 685.47, "PBEsol": 685.45}, "shifts": [{"from": "free HF's F bonded to H", "eV": {"r²SCAN": -3.92, "RPBE": -4.23, "PBEsol": -3.93}, "initial-state_part_in_r²SCAN_eV": -0.03, "final-state_part_in_r²SCAN_eV": -3.89}], "in_r²SCAN": {"bader_charge_without_and_with_the_hole_e": [-0.86, -0.06], "species'_gain_of_bader_electrons_with_the_hole": 0.55, "range_of_the_like_atoms'_initial-state_shifts_from_this_one_eV": [-0.12, 0.05], "correction_for_the_hole's_images_already_included_eV": -0.11}}, {"line": "Cu 2p3/2", "atom": "Cu3", "which_is": "surface Cu bonded to 9 Cu, and to Si of the species", "atoms_like_it_with_itself": 1, "bond_lengths_ang": {"Cu": "2.51 to 2.54", "species Si": [2.26]}, "height_over_the_clean_face's_outermost_heavy_atom_ang": 0.0, "binding_energy_eV": {"r²SCAN": 933.24, "RPBE": 933.24, "PBEsol": 933.23}, "shifts": [{"from": "the substrate's own line", "eV": {"r²SCAN": 0.43, "RPBE": 0.43, "PBEsol": 0.42}, "initial-state_part_in_r²SCAN_eV": 0.61, "final-state_part_in_r²SCAN_eV": -0.18}], "in_r²SCAN": {"bader_charge_without_and_with_the_hole_e": [-0.23, 0.32], "correction_for_the_hole's_images_already_included_eV": 0.0}}], "agreement_of_the_functionals": {"shifts_whose_sign_they_agree_on": 3, "shifts_whose_sign_they_disagree_on": 0, "their_mean_span": "0.21 eV, or 13% of the shifts' mean size"}, "clean_face's_top_atoms'_binding_energies_in_r²SCAN_eV": ["Cu bonded to 9 Cu, 0.0 Å deep: 932.48", "Cu bonded to 12 Cu, 2.0 Å deep: 932.77"], "structure": {"about": "In Å, with z along the outward normal. The atoms with lines are numbered, and the rest of the species and the slab's nearest atoms follow.", "cell_ang": [[10.07, 0.0, 0.0], [-5.035, 8.721, 0.0], [0.0, 0.0, 20.0]], "atoms": ["Si1 0.00 0.00 0.00", "F2 1.34 0.63 0.59", "Cu3 0.00 -0.58 -2.18", "F -1.14 1.01 0.50", "F -0.23 -1.31 0.87", "Cu 0.00 -2.04 -4.22", "Cu -1.25 0.13 -4.24", "Cu 1.26 1.59 -2.18", "Cu -1.26 1.59 -2.17", "Cu 1.26 0.13 -4.24", "Cu 2.52 -0.59 -2.19", "Cu -2.53 -0.60 -2.20", "Cu 1.25 -2.77 -2.19", "Cu -1.27 -2.77 -2.19", "Cu 0.00 2.30 -4.22", "Cu -2.51 -2.05 -4.22", "Cu 2.52 -2.05 -4.22"]}, "run_times": ["the ground state of a slab in VASP, in PBEsol and then RPBE and then r²SCAN (68 atoms): 2,357 s on 16 vCPUs (AMD EPYC).", "a core hole of a slab in VASP, in PBEsol and then RPBE and then r²SCAN, 3 runs (68 atoms): 1,672 to 2,100 s each on 16 vCPUs (AMD EPYC, Intel Xeon)."]}